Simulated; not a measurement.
{"formula": "RbLi6NpO6", "space_group": "R-3m", "property": "magnetic ground state among collinear orders", "method": {"name": "r²SCAN+U (U = 1 eV on Np)", "program": "dft", "known_error": "Our tests don't give its error for the magnetic order of a compound of Np or Pu, and it can choose the wrong order, or give one to a crystal that really has none."}, "notes": ["The moments are spins alone, and a site's is that within a sphere whose radius is about 0.4 of its atom's shortest bond.", "The values with spin–orbit coupling rest on a further run, with no atom moved and the spins started along c. All the others leave it out. A small change in an actinide's spin doesn't show that the coupling matters little.", "The moments on neptunium are the spins alone, without the orbital moment, which opposes the spin and is usually as large or larger. The real moments on neptunium, and their order, may be quite different, or they may vanish.", "With spin–orbit coupling a gap in r²SCAN+U is usually too narrow, so it needn't be nearer the real one than the gap without."], "caution": "Some of these results are doubtful; see the notes after them.", "structure": {"cell": {"a": 8.516, "c": 7.397}, "sites": [["Rb", "3a", 0, 0, 0], ["Li", "18g", 0.3477, 0, 0.5], ["Np", "3b", 0, 0, 0.5], ["O", "18h", 0.1259, 0.8741, 0.6509]], "relaxed_in": "r²SCAN+U (U = 1 eV on Np)", "starting_structure": "a guess, made by putting other elements into another crystal's structure, and relaxing or resizing it with learned potentials"}, "values": {"magnetic_order": "ferromagnetic", "kind_of_order_is_decided_in_this_method": false, "net_moment_μB_per_formula_unit": 2.0, "magnetisation_T": 0.15, "site_moments_μB": {"Np": 1.87, "O": -0.04}, "with_spin_orbit": {"sizes_of_spin_moments_μB": {"Np": 1.73}, "net_spin_moment_μB_per_formula_unit": 1.88}, "without_it_on_the_same_k_points": {"sizes_of_spin_moments_μB": {"Np": 1.87}, "net_spin_moment_μB_per_formula_unit": 2.0}, "list_of_orders": [{"order": "spins opposed in 1/3 of the Np–Np pairs at 5.50 Å", "energy_meV_per_magnetic_atom": 0.0}, {"order": "parallel spins", "energy_meV_per_magnetic_atom": 0}, {"order": "spins opposed in all of the Np–Np pairs at 5.50 Å", "energy_meV_per_magnetic_atom": 0.0}, {"order": "spins opposed in half of the Np–Np pairs at 5.50 Å", "energy_meV_per_magnetic_atom": 0.3}]}, "ground_state": {"method": "r²SCAN+U", "program": "dft", "energy_above_hull_meV_per_atom": 0}, "notes_on_the_results": {"notes": ["By their coarse meshes of k-points, the list's energies can be several meV off.", "The lowest orders that were compared lie within 1 meV per magnetic atom of each other, so in this method the crystal would order only below about 10 K, if at all, unless other pairs of spins couple more strongly.", "The magnetic order is undecided, since the lowest states are too close to rank with confidence. One of them has opposed spins and no net moment, and the values are for another.", "This is the lowest state found from six collinear starts. The list's distances and energies, per Np, are from rougher runs with fewer k-points, on the structure relaxed from parallel spins. With the full k-points, and relaxed only where that promised a gain, the best other state lies within 0.1 meV per Np of it. The gap depends on the order: in r²SCAN+U and on the same k-points, another state, with opposed spins and no net moment, has a gap that is 0.11 eV wider. In the rougher runs, an opposed order at 0.0 meV per Np has a gap in r²SCAN+U that is 0.16 eV wider than parallel spins'. The list leaves out further states, from +0.3 up.", "An order of the f orbitals strains the crystal by up to 0.4% and shifts atoms by up to 0.01 Å, which is averaged out in the structure that is given.", "The electrons with a U may settle in several states, and this is the lowest that a search found in this cell. The orbitals with a U have less symmetry than the starting structure, and the atoms were free to follow. A run that starts from free atoms' orbitals, with high parallel spins, ends instead in a metal. That lies 37 meV per atom above the lowest state that a search of the orbitals finds, with both on a starting guess that a learned potential had relaxed and DFT hadn't."]}}